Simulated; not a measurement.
{"formula": "YCu6O8", "space_group": "Fm-3m", "property": "relaxed structure and formation energy", "method": {"name": "r²SCAN", "program": "dft", "known_error": "On oxides and halides in our tests, it missed measured formation enthalpies by 0.07 eV per atom and volumes by 1% on average. Its competing phases and elements may have used any of our builds. Put on one zero, their energies agreed within 0.13 meV per atom in nine of ten, but about one magnetic run in fifty ended in another state."}, "notes": ["A learned potential took the relaxation's first steps, and DFT finished it. No distortion of lower symmetry was looked for, except any that an order of spins or orbitals brings, so the crystal may be unstable against one.", "The hull is built from a list of measured and predicted phases of these elements, in the same method. Most of those were relaxed by a learned potential and then loosely by DFT, which in a few left the potential's cell as it was.", "In our tests the cohesive energies of 22 transition metals missed by 0.4 eV per atom on average, and a compound carries its elements' errors in proportion.", "The formation energy is relative to hcp Y (ferromagnetic in r²SCAN, unlike the real metal; the moments lower that metal by about 40 meV per Y atom), fcc Cu and O₂ molecules.", "Our list of phases has no other structure of this formula, so none was compared.", "Without a U, r²SCAN can turn an insulating oxide or halide with moments into a metal.", "r²SCAN can give a metal moments that are too large, or that the real one lacks, and can choose the wrong order."], "caution": "Some of these results are doubtful; see the notes after them.", "values": {"formation_energy_eV_per_atom": -1.245, "energy_above_hull_meV_per_atom": 57, "cohesive_energy_eV_per_atom": 4.59, "band_gap_eV": 0.0, "states_at_fermi_level_per_eV_per_atom": 0.09, "unenhanced_sommerfeld_coefficient_mJ_per_K2_per_mol_of_atoms": 0.2, "density_g_per_cm3": 5.06, "volume_Å3_per_atom": 13.08, "magnetic_order": "ferrimagnetic", "kind_of_order_is_decided_in_this_method": true, "net_moment_μB_per_formula_unit": 0.93, "dimensions_of_bonding": 3, "is_polar": false, "nearest_neighbours_Å": {"Cu–O": 1.92, "Y–O": 2.31}, "neighbours": {"Y": "8 O at 2.31 Å [YO₈ cube]", "Cu": "4 O at 1.92 Å [CuO₄ square]", "O": "3 Cu at 1.92 Å and 1 Y at 2.31 Å"}, "shortest_distances_of_other_pairs_Å": {"Y–Cu": 3.26, "Cu–Cu": 3.26}, "lowest_mixture_of_other_formulas": [{"formula": "CuO", "space_group": "C2/c", "share_of_atoms": 0.533, "formation_energy_eV_per_atom": -0.771, "structure_is_from": "the Materials Project"}, {"formula": "YCu2O4", "space_group": "C2/c", "share_of_atoms": 0.467, "formation_energy_eV_per_atom": -1.91, "structure_is_from": "the Materials Project"}], "energy_above_that_mixture_meV_per_atom": 57}, "structure": {"cell": {"a": 9.224}, "sites": [["Y", "4a", 0, 0, 0], ["Cu", "24d", 0, 0.25, 0.25], ["O", "32f", 0.1444, 0.1444, 0.1444]], "relaxed_in": "r²SCAN", "before_relaxation": {"source": "a calculated one, made by putting other elements into a structure from the Materials Project or the Crystallography Open Database and relaxing it with the learned potential PET-OMat", "space_group": "Fm-3m", "cell": {"a": 9.309}, "sites": [["Y", "4a", 0, 0, 0], ["Cu", "24d", 0, 0.25, 0.25], ["O", "32f", 0.1442, 0.1442, 0.1442]]}}, "notes_on_the_results": {"notes": ["The states at the Fermi level are averaged over about 0.1 eV. Its bands overlap so little that this average may be what gives it most of them, so they and the Sommerfeld coefficient are only rough.", "Through its 8 O, Y shares edges with 12 Cu. Through its 4 O, Cu shares edges with 2 Y, and corners with 8 Cu (Cu–O–Cu 117°).", "In its magnetic order, a distortion strains the crystal by up to 0.5% and shifts atoms by up to 0.02 Å, which is averaged out in the structure that is given. Before that averaging, half of Cu has 4 O (2 at 1.92 and 2 at 1.94 Å) and half has 4 O at 1.91 Å.", "It has no gap, as the valence and conduction bands overlap, by at least 0.17 eV."]}, "run_times": {"relaxation_and_ground_state": ["The learned potential PET-MAD, first guess at the structure, which DFT may not use (15 atoms): 9 s on 4 vCPUs (Intel Xeon).", "r²SCAN single point, 10 runs (15 atoms): from 7 s (5×5×5 k-mesh, light settings) to 34 s (8×8×8 k-mesh, spin-polarised) on 4 vCPUs (AMD EPYC), summing to 2.9 min.", "r²SCAN single point, 9 runs (spin-polarised): from 7 s (15 atoms, 5×5×5 k-mesh, light settings) to 84 s (30 atoms, 256 k-points) on 16 vCPUs (AMD EPYC), summing to 4.4 min.", "r²SCAN relaxation, 4 runs (spin-polarised): from 9 s (15 atoms, 6×6×6 k-mesh, 4 steps) to 58 s (30 atoms, 96 k-points, 6 steps) on 16 vCPUs (AMD EPYC), summing to 1.7 min.", "r²SCAN single point (15 atoms, 5×5×5 k-mesh, spin-polarised, light settings): 98 s on 16 vCPUs (AMD EPYC).", "r²SCAN single point (15 atoms, 5×5×5 k-mesh, spin-polarised, light settings): 2.5 min on 4 vCPUs (AMD EPYC).", "r²SCAN single point with band energies, 5 runs (15 atoms, 8×8×8 k-mesh, spin-polarised): from 16 s (bands at 11 k-points) to 55 s (bands at 419 k-points) on 16 vCPUs (AMD EPYC), summing to 2.2 min.", "Together these used 3.0 vCPU-hours."]}}